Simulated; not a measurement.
{"formula": "C6H12Cl2HgN4O3", "space_group": "P-1", "property": "orbital make-up of the electronic states", "method": {"name": "r²SCAN+rVV10, with Löwdin's projections of the states", "program": "our DFT code", "known_error": "In our tests on 61 crystals, our DFT code and VASP agreed within 0.05 eV on a centre and 1 point on a share nine times in ten, but another choice of orbitals often changes a share by 10 to 60% of itself, and typically moves a centre by 0.1 eV, or by 0.3 for an early metal's d and 0.7 for a metal's p."}, "notes": ["Our DFT code projects the states on free atoms' orbitals, made orthogonal by Löwdin's method, and our own script averages over energy, so counts and shares are approximate.", "A shell's centre is the mean energy of the middle 80% of its filled states, over all its element's atoms, and its marks are the means around their 10% and 90% points. Its count includes its share of the bonds, so a formally empty shell has one too.", "What a shell has below the lowest energy that is counted, as in the 2s bands of N, O and F, is left out, so its count can be short.", "Energies are from the valence-band top, and states are counted down to −12 eV, or −17 for Hg 5d. A shell may have gaps between its marks, so its centre is a mean and needn't be a level. Weight in a distant band can pull a mark far out, and the centre too.", "The shares of the highest filled and the lowest empty state are means over any states that are degenerate with them. Those within 0.3 eV can differ, since a flatter band nearby can outweigh that state.", "These states are calculated without spin–orbit coupling, which would split Hg 5d.", "The remaining notes are on the crystal's structure and ground state.", "In a crystal of molecules, the gap in r²SCAN+rVV10 was typically 35 to 45% narrower than by G₀W₀ in our tests."], "caution": "Some of these results are doubtful; see the notes after them.", "structure": {"cell": {"a": 8.026, "b": 8.253, "c": 9.904, "alpha": 78.45, "beta": 79.88, "gamma": 64.18}, "sites": [["Hg", "2i", 0.2365, 0.006, 0.1167], ["C", "2i", 0.0042, 0.6473, 0.695], ["C", "2i", 0.1211, 0.7557, 0.6492], ["C", "2i", 0.2787, 0.1212, 0.3966], ["C", "2i", 0.2855, 0.2185, 0.5093], ["C", "2i", 0.2838, 0.3524, 0.1934], ["C", "2i", 0.4816, 0.2401, 0.1401], ["O", "2i", 0.0696, 0.9089, 0.6829], ["O", "2i", 0.349, 0.3357, 0.48], ["O", "2i", 0.4727, 0.9139, 0.8896], ["N", "2i", 0.1918, 0.2395, 0.2734], ["N", "2i", 0.2268, 0.1657, 0.6373], ["N", "2i", 0.2817, 0.6683, 0.5782], ["N", "2i", 0.4031, 0.6793, 0.8773], ["H", "2i", 0.0273, 0.5591, 0.6174], ["H", "2i", 0.0571, 0.5572, 0.7899], ["H", "2i", 0.1729, 0.0704, 0.6574], ["H", "2i", 0.2056, 0.0341, 0.4372], ["H", "2i", 0.209, 0.4222, 0.1014], ["H", "2i", 0.2459, 0.2109, 0.7186], ["H", "2i", 0.2699, 0.7403, 0.9196], ["H", "2i", 0.2779, 0.4562, 0.2498], ["H", "2i", 0.3109, 0.5457, 0.55], ["H", "2i", 0.3826, 0.715, 0.555], ["H", "2i", 0.4219, 0.0333, 0.363], ["H", "2i", 0.4479, 0.554, 0.8494], ["Cl", "2i", 0.0252, 0.2337, 0.9626], ["Cl", "2i", 0.4292, 0.7221, 0.2349]], "relaxed_in": "r²SCAN+rVV10", "starting_structure": "a measured one from the Crystallography Open Database"}, "values": {"filled_shells": {"Hg 5d": {"electrons_per_atom": 9.9, "centre_eV": -5.32, "lower_mark_eV": -6.2, "upper_mark_eV": -3.4}, "C 2p": {"electrons_per_atom": 2.4, "centre_eV": -5.81, "lower_mark_eV": -9.3, "upper_mark_eV": -3.0}, "O 2p": {"electrons_per_atom": 4.7, "centre_eV": -3.21, "lower_mark_eV": -7.1, "upper_mark_eV": -0.8}, "N 2p": {"electrons_per_atom": 3.9, "centre_eV": -5.35, "lower_mark_eV": -9.6, "upper_mark_eV": -0.9}, "H 1s": {"electrons_per_atom": 0.6, "centre_eV": -6.47, "lower_mark_eV": -9.8, "upper_mark_eV": -3.0}, "Cl 3p": {"electrons_per_atom": 5.6, "centre_eV": -1.83, "lower_mark_eV": -4.1, "upper_mark_eV": -1.0}}, "shares_within_0.3_eV_of_the_valence_band_top_percent": {"N 2p": 37, "O 2p": 20, "Cl 3p": 12, "H 1s": 9, "C 2p": 9, "Hg 5d": 5, "the rest": 7}, "shares_within_0.3_eV_of_the_conduction_band_bottom_percent": {"Cl 3p": 25, "C 2p": 5, "H 1s": 4, "N 2p": 3, "Hg 5d": 2, "O 2p": 2, "the rest": 59}, "shares_of_the_highest_filled_state_percent": {"N 2p": 40, "O 2p": 20, "Cl 3p": 10, "C 2p": 9, "H 1s": 9, "Hg 5d": 4, "the rest": 7}, "shares_of_the_lowest_empty_state_percent": {"Cl 3p": 24, "H 1s": 6, "C 2p": 5, "N 2p": 4, "Hg 5d": 3, "O 2p": 1, "the rest": 58}}, "ground_state": {"method": "r²SCAN+rVV10", "program": "our DFT code", "energy_above_hull_meV_per_atom": 158, "magnetic_order": "none"}, "notes_on_the_results": {"notes": ["The rest of the states lies in shells that aren't named, such as most elements' outer s, or in no orbital, as between the atoms. At the conduction-band bottom it is so large that the named shells are a poor description. Most metals' empty p shells aren't projected on, so their neighbours' counts and shares take in part of that weight."]}, "run_times": {"this_property": ["Our DFT code, r²SCAN+rVV10 single point with density of states (56 atoms, 48 k-points, 384-point k-mesh for the density of states): 1.9 min on 16 vCPUs (AMD EPYC)."]}}